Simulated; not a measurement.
{"formula": "RbPuSn2F8", "space_group": "P2/m", "property": "Bader charges", "method": {"name": "r²SCAN+rVV10, with Bader's analysis of the density", "program": "our DFT code", "known_error": "In our tests on over 100 crystals, our DFT code's and VASP's mean charges of an element differed by 0.01 e in the median, and by about 0.3 e at most, in perchlorates, where our DFT code's match a calculation with all the electrons."}, "notes": ["A Bader charge is not an oxidation state: in a salt it's usually smaller, and in an alloy it also counts how the atoms share the space.", "Our own script averages the atoms' charges, and gives any maximum of the density on a bond between two like atoms of a non-metal or metalloid to those atoms.", "The values leave out spin–orbit coupling.", "The remaining notes are on the crystal's structure and ground state.", "A partly filled 5f shell has several states in r²SCAN, and a calculation can end in one that is up to 0.1 eV per atom above the lowest, with another gap and another ranking of the magnetic orders.", "r²SCAN puts the filled 5f levels of plutonium too high and the empty ones too low, so the real gap may be much wider than r²SCAN's, as it was by 1.5 to 2 eV in our tests of three dioxides.", "With spin–orbit coupling a gap in r²SCAN+rVV10 is usually too narrow, so it needn't be nearer the real one than the gap without.", "r²SCAN+rVV10 can choose the wrong magnetic order, or give one to a crystal that really has none."], "caution": "The crystal's structure or ground state is in some doubt; see the notes after the results.", "values": {"mean_charges_e": {"Rb": 0.91, "Pu": 2.3, "Sn": 1.61, "F": -0.8}, "mean_basin_volumes_Å3": {"Rb": 24.2, "Pu": 17.9, "Sn": 21.9, "F": 14.9}}, "structure": {"cell": {"a": 6.319, "b": 4.245, "c": 7.691, "beta": 93.13}, "sites": [["Rb", "1a", 0, 0, 0], ["Pu", "1c", 0, 0, 0.5], ["Sn", "2n", 0.4531, 0.5, 0.748], ["F", "2m", 0.2464, 0, 0.3057], ["F", "2m", 0.2986, 0, 0.7293], ["F", "2n", 0.1076, 0.5, 0.6396], ["F", "2n", 0.2972, 0.5, 0.9803]], "relaxed_in": "r²SCAN+rVV10", "starting_structure": "a calculated one from the Alexandria database"}, "ground_state": {"method": "r²SCAN+rVV10", "program": "our DFT code", "energy_above_hull_meV_per_atom": 81, "magnetic_order": "ferromagnetic", "kind_of_order_is_decided_in_this_method": false}, "notes_on_the_results": {"notes": ["The remaining notes are on the crystal's structure and ground state.", "The crystal's relaxation moved far from the starting structure.", "The ground state's moments on plutonium are the spins alone, without the orbital moments that spin–orbit coupling brings. The real moments on plutonium, and their order, may be quite different, or they may vanish.", "The magnetic order is undecided, since the lowest states are too close to rank with confidence.", "The gap depends on the order: in r²SCAN+rVV10 and on the same k-points, another state, with opposed spins and no net moment, has a gap that is 0.08 eV wider."]}, "run_times": {"this_property": ["Our DFT code, r²SCAN+rVV10 single point with Bader charges (12 atoms, 210 k-points, spin-polarised): 39 s on 16 vCPUs (Intel Xeon)."]}}